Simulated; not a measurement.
{"formula": "La6Sb4O12Te3", "space_group": "Fd-3m", "property": "Mössbauer parameters", "of": {"nucleus": "121Sb"}, "method": {"name": "r²SCAN", "program": "dft", "known_error": "In our tests its isomer shifts missed 16 measured ones by 0.5 mm/s on average, and its quadrupole couplings missed 83 measured ones of various elements, three of them Sb's, by 10% in the median."}, "notes": ["The parameters are for atoms at rest. Velocities are for the γ ray of 37.13 keV. The coupling is eQVzz, for the ground level's tabulated quadrupole moment Q of −543 mb (Stone, IAEA, INDC(NDS)-0833, 2021).", "The isomer shift is against InSb, from the density at the nucleus by a straight line that is fitted to the measured shifts of 16 sites. In our tests that line put InSb itself at +0.47 mm/s, and not at zero. How well it ranks similar crystals hasn't been tested.", "Spin–orbit coupling is left out, which can move the gradients at and beside Sb and Te. In our tests it moved some heavy elements' by next to nothing, and Bi's in Bi₂Se₃ by over half."], "values": {"sites": {"Sb": {"isomer_shift_mm_per_s": -3.35, "quadrupole_coupling_mm_per_s": 14.18, "Vzz_1e21_V_per_m2": -32.3, "asymmetry": 0, "Vzz_axis": "along ⟨111⟩"}}}, "structure": {"origin_choice": 2, "cell": {"a": 15.726}, "sites": [["La", "48f", 0.3281, 0.125, 0.125], ["Sb", "32e", 0.2834, 0.2834, 0.2834], ["O", "96g", 0.0311, 0.0311, 0.8449], ["Te", "8a", 0.125, 0.125, 0.125], ["Te", "16d", 0.5, 0.5, 0.5]], "relaxed_in": "r²SCAN", "starting_structure": "a guess, made by putting other elements into another crystal's structure, and relaxing or resizing it with learned potentials"}, "ground_state": {"method": "r²SCAN", "program": "dft", "energy_above_hull_meV_per_atom": 0, "magnetic_order": "none"}, "notes_on_the_results": {"notes": ["By Löwdin's projections, Sb's valence shell holds 1.67 s and 2.09 p electrons, of which the p orbital along the axis of Vzz holds 0.87 electrons, and the two across it 0.61 each on average. These counts move charge from anions to cations, so they compare only between sites with like neighbours, and to about 0.03 electron. In our tests such counts followed large changes of a gradient, but not always those of about 10%. In a few test crystals an s electron was worth about −19 mm/s of shift, and a p electron +1.", "The remaining notes are on the crystal's structure and ground state.", "At its size, the gap in r²SCAN is typically 20 to 40% too narrow, by our tests, and can be under half the real one."]}, "run_times": {"this_property": ["r²SCAN single point with electric field gradients (50 atoms, 4×4×4 k-mesh): 20 s on 16 vCPUs (Intel Xeon).", "r²SCAN single point (50 atoms, 4×4×4 k-mesh): 45 s on 16 vCPUs (Intel Xeon).", "Together these used 17 vCPU-minutes."]}}